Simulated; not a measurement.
{"formula": "Ba3ZnTa2O9", "space_group": "P-3m1", "property": "lattice thermal conductivity", "of": {"temperature_K": 300}, "method": {"name": "the phonons' Boltzmann equation with three-phonon, four-phonon and isotope scattering, and wave-like tunnelling between branches, on forces from r²SCAN", "program": "The DFT code, phono3py 4.13 and FourPhonon 1.3, with our own scripts for the force constants", "known_error": "In our test of r²SCAN near 300 K on 44 crystals that are bonded in three dimensions, it lay typically 13% above single crystals' measured values and 50% above polycrystals', and one in ten was off by a factor of 2."}, "notes": ["The crystal is taken as perfectly ordered, and any mixing of its elements on one kind of site, as in a solid solution, would usually lower the conductivity, and greatly if their masses differ widely.", "The conductivity is a mean over directions, for the perfect lattice as it is at 0 K, whether or not that survives to this temperature.", "The force constants were fitted to the forces in 84 randomly displaced supercells, with Born charges found by perturbation theory with r²SCAN.", "The strongest bonds set the cubic forces' share, which says little of a loosely held atom.", "The carriers' medians are weighted by the heat that each mode carries, and that of the free path needn't be the product of the other two. These medians follow whichever modes still carry the heat, so more scattering can raise them.", "Branches are counted from the lowest at each wavevector.", "The phonons' mesh has 567 wavevectors, and a listed mode's share of the heat is that of all its equivalent wavevectors together. The modes nearest Γ also stand for the longer waves that the mesh misses, so their shares, and those of the lowest frequencies, depend on the mesh.", "Tunnelling between branches is in the conductivity, and is left out of the shares of the heat and of the medians.", "An element's sites are numbered in the order in which the structure lists them.", "Wavevectors q are in the reciprocal axes of the conventional cell.", "The values leave out spin–orbit coupling.", "The remaining notes are on the crystal's structure and ground state.", "In a wide-gap oxide of Ti, V, Nb, Ta, Mo or W, the gap in r²SCAN is typically 0 to 15% below the measured edge of absorption, by our tests.", "With spin–orbit coupling a gap in r²SCAN is usually too narrow, so it needn't be nearer the real one than the gap without."], "structure": {"cell": {"a": 5.784, "c": 7.115}, "sites": [["Ba", "1a", 0, 0, 0], ["Ba", "2d", "1/3", "2/3", 0.3384], ["Zn", "1b", 0, 0, 0.5], ["Ta", "2d", "1/3", "2/3", 0.8245], ["O", "3e", 0.5, 0, 0], ["O", "6i", 0.1724, 0.8276, 0.6765]], "relaxed_in": "r²SCAN", "starting_structure": "a calculated one from the Materials Project"}, "values": {"conductivity_W_per_m_K": 4.7, "conductivity_by_axis_W_per_m_K": {"a": 5.0, "b": 5.0, "c": 4.2}, "isotopically_pure_conductivity_W_per_m_K": 4.8, "conductivity_in_100_nm_grains_W_per_m_K": 3.8, "conductivity_by_axis_within_one_100_nm_grain_W_per_m_K": {"a": 4.0, "b": 4.0, "c": 3.2}, "frequency_below_which_heat_is_carried_in_100_nm_grains_cm-1": {"50%": 109, "90%": 353}, "percent_of_heat_by_the_lowest_three_branches_in_100_nm_grains": 43, "lattice_thermal_diffusivity_mm2_per_s": 1.9, "isochoric_heat_capacity_MJ_per_m3_K": 2.47, "heat_carriers": {"median_free_path_nm": 10, "median_speed_km_per_s": 2.5, "median_lifetime_ps": 5.2, "percent_of_heat_capacity_that_carries_half_the_heat": 2.3}, "frequency_below_which_heat_is_carried_cm-1": {"50%": 77, "90%": 330}, "percent_of_heat_by_frequency_cm-1": {"0 to 50": 30, "50 to 100": 28, "100 to 150": 13, "150 to 200": 7, "200 to 250": 5, "250 to 300": 5, "300 to 350": 5, "350 to 400": 5, "over 400": 3}, "percent_of_heat_by_branch": {"1": 13, "2": 20, "3": 22, "4": 2, "5": 1, "6": 1, "7 to 45": 41}, "modes_that_carry_the_most_heat": [{"branch": 3, "at": "q = (1/9, 0, 0)", "equivalent_wavevectors": 6, "frequency_cm-1": 42, "speed_km_per_s": 5.6, "lifetime_ps": 25, "percent_of_heat": 7.2}, {"branch": 3, "at": "q = (0, 0, 1/7)", "equivalent_wavevectors": 2, "frequency_cm-1": 40, "speed_km_per_s": 5.8, "lifetime_ps": 34, "percent_of_heat": 3.5}, {"branch": 3, "at": "q = (1/9, 0, 1/7)", "equivalent_wavevectors": 6, "frequency_cm-1": 56, "speed_km_per_s": 5.3, "lifetime_ps": 14, "percent_of_heat": 3.0}, {"branch": 2, "at": "q = (1/9, 0, 0)", "equivalent_wavevectors": 6, "frequency_cm-1": 23, "speed_km_per_s": 3.1, "lifetime_ps": 32, "percent_of_heat": 2.9}, {"branch": 2, "at": "q = (0, 1/9, 1/7)", "equivalent_wavevectors": 6, "frequency_cm-1": 34, "speed_km_per_s": 3.2, "lifetime_ps": 31, "percent_of_heat": 2.4}, {"branch": 1, "at": "q = (0, 1/9, 1/7)", "equivalent_wavevectors": 6, "frequency_cm-1": 33, "speed_km_per_s": 3.1, "lifetime_ps": 32, "percent_of_heat": 2.4}, {"branch": 2, "at": "q = (1/9, 0, 1/7)", "equivalent_wavevectors": 6, "frequency_cm-1": 33, "speed_km_per_s": 3.3, "lifetime_ps": 24, "percent_of_heat": 2.0}, {"branch": 3, "at": "q = (1/9, 1/9, 1/7)", "equivalent_wavevectors": 12, "frequency_cm-1": 77, "speed_km_per_s": 4.7, "lifetime_ps": 6.3, "percent_of_heat": 1.8}], "heat_capacity_weighted_anharmonic_linewidth_percent_of_frequency": 1.9, "cubic_forces_at_classical_thermal_displacements_percent_of_harmonic": 14, "four_phonon_percent_of_heat_carrying_phonons_scattering": 8, "tunnelling_percent_of_conductivity": 10}, "measured": ["Measured: thermal conductivity 3.9 W/(m K) (complex perovskite, ceramic)."], "ground_state": {"method": "r²SCAN", "program": "dft", "energy_above_hull_meV_per_atom": 0, "magnetic_order": "none"}, "notes_on_the_results": {"notes": ["The conductivity would be 9% higher without four-phonon scattering, and 1% higher in the relaxation-time approximation.", "Our own correction for the longest sound waves, which phono3py's mesh samples poorly, gives 10% of the conductivity.", "The grains' walls are taken to scatter every phonon. The conductivity in grains includes 0.47 W/(m K) of tunnelling, which was calculated again with the walls' scattering added to the modes' widths. The values by axis within one grain include tunnelling.", "Tunnelling isn't calculated again for the mean values without four-phonon scattering and with one isotope of each element, but is held at 0.47 W/(m K).", "By the fitted force constants, the lowest optical mode at Γ is 95 cm⁻¹, moving the atoms mostly along c, with 86% of its kinetic energy on Ba (70% on Ba1 and 16% on Ba2); and the lowest mode of the waves that double the cell, at A, is 51 cm⁻¹, moving the atoms mostly perpendicular to c, with 44% of its kinetic energy on Ta, 43% on Ba (25% on Ba1 and 19% on Ba2) and 13% on O. A mode can be low because its atoms are heavy, so these shares needn't show which atom is held most loosely.", "A separate calculation of its harmonic spectrum, by frozen waves, found no imaginary mode at its own wavevectors."]}, "run_times": {"this_property": ["Drawing of randomly displaced supercells: 2 s on 4 vCPUs (AMD EPYC).", "r²SCAN single point, 72 runs: from 7 s (75 atoms, 4 k-points) to 20 s (75 atoms, 9 k-points) on 16 vCPUs (AMD EPYC), summing to 13 min.", "r²SCAN single point, 16 runs (45 atoms): from 16 s (6 k-points) to 25 s (9 k-points) on 4 vCPUs (AMD EPYC), summing to 5.3 min.", "r²SCAN DFPT permittivity and Born charges with their ground state (15 atoms, 4×4×4 k-mesh, further k-points of its own for the field's response): 12 s on 16 vCPUs (AMD EPYC).", "phono3py and FourPhonon, phonon Boltzmann transport with three-phonon scattering and randomly sampled four-phonon processes, after a fit of force constants to given forces (15 atoms, 567 three-phonon q-points): 5.2 min on 16 vCPUs (AMD EPYC).", "Together these used 5.2 vCPU-hours."]}}